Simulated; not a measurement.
{"formula": "Cs5BrCl4", "space_group": "I4/m", "property": "band gap under pressure", "method": {"name": "r²SCAN+rVV10, from cells of slightly less and more volume with the shape and atoms relaxed, at 0 K", "program": "dft", "known_error": "In our tests of r²SCAN on nine mostly stiff crystals without moments, the gap's dE/d ln V was on average 1.0 eV from the measured one and its dE/dP 7 meV per GPa, though a soft crystal's error per GPa can be many times that."}, "notes": ["The remaining notes are on the crystal's structure and ground state.", "The gap of a halide in r²SCAN+rVV10 is typically 25 to 35% too narrow, by our tests."], "structure": {"cell": {"a": 11.039, "c": 6.992}, "sites": [["Cs", "2a", 0, 0, 0], ["Cs", "8h", 0.1924, 0.3969, 0], ["Br", "2b", 0, 0, 0.5], ["Cl", "8h", 0.1033, 0.7, 0]], "relaxed_in": "r²SCAN+rVV10", "starting_structure": "a calculated one from the Alexandria database"}, "values": {"gap_slope_with_pressure_meV_per_GPa": 136, "gap_slope_with_log_volume_eV": -2.13, "least_direct_gap_slope_with_log_volume_eV": -2.14, "hydrostatic_bulk_modulus_GPa": 15.6}, "ground_state": {"method": "r²SCAN+rVV10", "program": "dft", "energy_above_hull_meV_per_atom": 42, "band_gap_eV": 5.05, "magnetic_order": "none"}, "notes_on_the_results": {"notes": ["With 2% less and more volume (steps of 0.02 in ln V), and the shape and atoms relaxed, the pressure changes by +0.33 and −0.30 GPa, which is a bulk modulus of 15.6 GPa. Each 1% of volume changes a by 0.33% and c by 0.34%.", "The r²SCAN+rVV10 gap changes by +42 meV when squeezed and by −43 meV when stretched, so dE/d ln V is −2.13 eV and dE/dP is 136.3 meV per GPa.", "The gap stays direct, so the least direct gap has nearly the same slope."]}, "run_times": {"this_property": ["r²SCAN+rVV10 relaxation in a fixed cell, 5 runs (10 atoms, 96 k-points): from 4 s to 15 s (both of those: 1 step) on 16 vCPUs, summing to 46 s.", "r²SCAN+rVV10 single point with band energies, 3 runs (10 atoms, bands at 32 k-points): from 8 s (24 k-points) to 9 s (32 k-points) on 16 vCPUs (Intel Xeon), summing to 25 s.", "Together these used 19 vCPU-minutes."]}}